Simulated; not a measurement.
{"formula": "La3Mn2Sn7", "space_group": "Cmmm", "property": "relaxed structure and formation energy", "method": {"name": "r²SCAN", "program": "dft", "known_error": "On magnetic metals in our tests, it missed measured formation enthalpies by 0.08 eV per atom and volumes by 2% on average. Its competing phases and elements may have used any of our builds. Put on one zero, their energies agreed within 0.13 meV per atom in nine of ten, but about one magnetic run in fifty ended in another state."}, "notes": ["A learned potential took the relaxation's first steps, and DFT finished it. No distortion of lower symmetry was looked for, except any that an order of spins or orbitals brings, so the crystal may be unstable against one.", "The values with spin–orbit coupling rest on a further run, with no atom moved and the spins started along c. All the others leave it out.", "The hull is built from a list of measured and predicted phases of these elements, in the same method. Most of those were relaxed by a learned potential and then loosely by DFT, which in a few left the potential's cell as it was.", "In our tests the cohesive energies of 22 transition metals missed by 0.4 eV per atom on average, and a compound carries its elements' errors in proportion.", "The states at the Fermi level are averaged over about 0.1 eV.", "A label such as La1 counts that element's sites, in the structure's order.", "Our list of phases has no other structure of this formula, so none was compared.", "r²SCAN puts grey tin, the reference for Sn, about 0.1 eV per atom too far below white tin, the metal (against the real difference in Mehl et al., arXiv:2010.07168). So a metal's formation energy can be about 0.1 eV too high for each Sn atom, as our fit to measured intermetallics also finds, with a wide scatter. That changes its energy above the hull only where elemental Sn is a competing phase.", "r²SCAN can give a metal moments that are too large, or that the real one lacks, and can choose the wrong order."], "caution": "Some of these results are doubtful; see the notes after them.", "values": {"formation_energy_eV_per_atom": -0.537, "energy_above_hull_meV_per_atom": 46, "cohesive_energy_eV_per_atom": 3.96, "band_gap_eV": 0.0, "states_at_fermi_level_per_eV_per_atom": 0.43, "unenhanced_sommerfeld_coefficient_mJ_per_K2_per_mol_of_atoms": 1.02, "density_g_per_cm3": 7.08, "volume_Å3_per_atom": 26.54, "magnetic_order": "antiferromagnetic", "kind_of_order_is_decided_in_this_method": true, "net_moment_μB_per_formula_unit": 0.0, "formation_energy_with_spin_orbit_eV_per_atom": -0.539, "band_gap_with_spin_orbit_eV": 0.0, "states_at_fermi_level_with_spin_orbit_per_eV_per_atom": 0.42, "dimensions_of_bonding": 3, "is_polar": false, "nearest_neighbours_Å": {"Mn–Sn": 2.63, "La–Sn": 3.35}, "neighbours": {"La1": "12 Sn (4 at 3.35 and 8 at 3.41 Å) and 2 Mn at 3.63 Å", "La2": "10 Sn (4 at 3.52, 4 at 3.61 and 2 at 3.62 Å) and 4 Mn at 3.69 Å", "Mn": "5 Sn (1 at 2.63, 2 at 2.64 and 2 at 2.65 Å) and 5 La (1 at 3.63 and 4 at 3.69 Å)", "Sn1": "4 La at 3.35 Å and 8 Sn (4 at 3.41 and 4 at 3.42 Å) [cuboctahedron]", "Sn2": "1 Mn at 2.63 Å, 2 Sn at 2.89 Å and 6 La (4 at 3.52 and 2 at 3.62 Å)", "Sn3 and Sn4": "2 Mn at 2.64 to 2.65 Å (127° apart), 6 Sn at 3.35 to 3.42 Å and 4 La at 3.41 to 3.61 Å"}, "lowest_mixture_of_other_formulas": [{"formula": "La3MnSn6", "space_group": "Cmcm", "share_of_atoms": 0.833, "formation_energy_eV_per_atom": -0.69, "structure_is_from": "our own calculations"}, {"formula": "Mn3Sn2", "space_group": "Pnma", "share_of_atoms": 0.139, "formation_energy_eV_per_atom": -0.062, "structure_is_from": "the Materials Project"}, {"formula": "Sn", "share_of_atoms": 0.028}], "energy_above_that_mixture_meV_per_atom": 46}, "structure": {"cell": {"a": 4.735, "b": 28.35, "c": 4.745}, "sites": [["La", "2a", 0, 0, 0], ["La", "4j", 0, 0.3171, 0.5], ["Mn", "4i", 0, 0.128, 0], ["Sn", "2c", 0.5, 0, 0.5], ["Sn", "4i", 0, 0.2208, 0], ["Sn", "4i", 0, 0.4132, 0], ["Sn", "4j", 0, 0.0866, 0.5]], "relaxed_in": "r²SCAN", "before_relaxation": {"source": "a guess, made by putting other elements into another crystal's structure, and relaxing or resizing it with learned potentials", "space_group": "Cmmm", "cell": {"a": 4.749, "b": 28.524, "c": 4.722}, "sites": [["La", "2a", 0, 0, 0], ["La", "4j", 0, 0.3164, 0.5], ["Mn", "4i", 0, 0.1292, 0], ["Sn", "2c", 0.5, 0, 0.5], ["Sn", "4i", 0, 0.221, 0], ["Sn", "4i", 0, 0.4128, 0], ["Sn", "4j", 0, 0.087, 0.5]]}}, "notes_on_the_results": {"notes": ["The formation energy is relative to double hcp La, antiferromagnetic δ-Mn (lower in r²SCAN than its usual form) and grey Sn.", "The relaxed crystal is itself among the listed phases, one built by analogy with a form of La₃Ni₂Sn₇.", "In its magnetic order, a distortion strains the crystal by up to 0.3% and shifts atoms by up to 0.02 Å, which is averaged out in the structure that is given."]}, "run_times": {"relaxation_and_ground_state": ["The learned potential PET-OMat, first guess at the structure, which DFT may not use (12 atoms): 13 s on 4 vCPUs (AMD EPYC).", "r²SCAN single point (12 atoms, 30 k-points, spin-polarised): 35 s on 4 vCPUs (Intel Xeon).", "r²SCAN single point, 19 runs (spin-polarised): from 13 s (12 atoms, 243 k-points, light settings) to 49 s (24 atoms, 180 k-points) on 16 vCPUs, summing to 7.4 min.", "r²SCAN relaxation, 3 runs (spin-polarised): from 32 s (12 atoms, 120 k-points, 8 steps) to 71 s (12 atoms, 432 k-points, 4 steps) on 16 vCPUs, summing to 2.7 min.", "r²SCAN single point with band energies (24 atoms, 180 k-points, bands at 133 k-points, spin-polarised): 1.9 min on 16 vCPUs (AMD EPYC).", "r²SCAN single point with density of states (24 atoms, 30 k-points, 240-point k-mesh for the density of states, spin-polarised): 30 s on 16 vCPUs (AMD EPYC).", "r²SCAN+SOC single point with density of states (24 atoms, 30 k-points, 240-point k-mesh for the density of states): 2.1 min on 16 vCPUs (AMD EPYC).", "Together these used 3.9 vCPU-hours."]}}